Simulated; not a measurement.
{"title": "SiH₃CH₃(g) → SiH₂CH₃* + H*, at two bonded surface atoms (bare Si and bare C) on otherwise H-covered 4H-SiC(11-20)", "sort": "dissociative adsorption", "process": "epitaxy on 4H-SiC from the vapour, or its doping, pretreatment or contamination", "equation": "SiH₃CH₃(g) → SiH₂CH₃* + H*", "surface": "H-covered 4H-SiC(11-20): the unreconstructed a-plane. Each dangling bond bears H, except at the reacting site. The site is two bonded surface atoms (Si and C), which are bare. What it costs to uncover a site isn't counted. In the equation, * marks a group on the surface.", "molecules": ["methylsilane"], "series": [{"series": "dissociative adsorption, as the reaction changes (crystal: 4H-SiC; face: (11-20); cover of the other sites: H; at two bonded surface atoms (bare Si and bare C))", "what_changes": "the reaction", "here": "SiH₃CH₃(g) → SiH₂CH₃* + H*"}, {"series": "dissociative adsorption, as the face changes (reaction: SiH₃CH₃(g) → SiH₂CH₃* + H*; crystal: 4H-SiC; cover of the other sites: H)", "what_changes": "the face", "here": "(11-20), at two bonded surface atoms (bare Si and bare C)"}], "method": {"slab": "The slab has 5 atomic layers, and was built at the bulk's r²SCAN+rVV10 lattice constants. Its lowest layer is held, as is the underside's ending of H. The top's reconstruction and cover were chosen, and weren't tested against others. For this record DFT relaxed all but the 32 held atoms of the slab's 110 (Si₄₀C₄₀H₃₀), in a periodic cell of 10.65 by 10.07 Å at 90° (1.07 nm²) that is 25 Å high. Any DFT that went into making the slab beforehand, as for its lattice constants, was done in our DFT code, another plane-wave PAW code.", "dft": "Plane-wave PAW DFT in VASP 6.6.1, with a cutoff of 500 eV, a 2×2 mesh of k-points shifted from Γ by 0.5 and 0.5 of a step, Gaussian smearing of 0.02 eV and a dipole correction. Each gas is one molecule in a box, at the same cutoff. The PAW datasets are VASP's C_GW_new, H_GW and Si, whose projectors are applied in real space on slabs. Structures were converged on r²SCAN+rVV10's own forces, to 0.03 eV/Å unless a doubt says otherwise, by our optimiser, in which a learned potential only chooses the next point. Each energy is then a single point from a fresh start, with its total moment held at a whole number. Where a closed shell on a slab had orbitals that polarise easily, or a narrow gap, a start with opposed moments was tried too, and a triplet if that won, if the gap was narrow or, in r²SCAN+rVV10, if one atom had filled and empty levels close together. A molecule with a small gap was tried at other total moments. Other methods began from r²SCAN+rVV10's moments, and on a slab kept an open shell's total. The lowest state is given, and that search can miss a lower one. The values in HSE06-D3(BJ), rev-vdW-DF2 and RPBE are such single points on r²SCAN+rVV10's structures, and not those methods' own minima or saddles. RPBE has no dispersion term, so can put a state that dispersion binds, as it does a large adsorbed molecule, far too high. Short launches in RPBE start each run, seed its spins, and print the charges of r²SCAN+rVV10's orbitals, which they then hold still. Their energies and forces, of which VASP can warn, aren't used.", "search": "Paths were searched with the potential PET-MAD (PET-MAD-S 1.6, learned from r²SCAN without spin), with D3(BJ) added. From 2 choices of reacting atoms it relaxed 100 poses with the bonds half made, tried to climb from 16 of them to saddles, and drove the bonds from 10 other starts, and found 12 paths, repeats included. The choices were of these sorts: SiH₂CH₃ goes to the Si atom and H to the C atom; SiH₂CH₃ goes to the C atom and H to the Si atom. 3 of the lowest paths were then tried in DFT. The record gives one that runs downhill from the gas if there is one, and otherwise the lowest, preferring those without side reactions. Each saddle has a negative curvature in DFT, and was followed down on both sides. A lower path, or another reaction altogether, may exist. Any barrier between the gas and the path's start wasn't searched for in DFT.", "clusters": "A value “on a cluster” is the slab's in HSE06-D3(BJ), plus the named method's less HSE06-D3(BJ)'s on C9H28Si8, which is cut from each structure around the reacting atoms, with H on its 19 cut bonds. A gas is its own cluster. Those runs are PySCF's, all-electron and scalar-relativistic (X2C), with density fitting and no counterpoise correction. The functionals are in x2c-TZVPPall with added diffuse functions, and the VV10 and rVV10 terms are evaluated on densities that were converged without them. Whatever the cluster leaves out, such as most of a molecule's binding by dispersion, stays the hybrid's. As a test of the cut, the change from r²SCAN+rVV10 to HSE06-D3(BJ) in the barrier differs by 0.02 eV between cluster and slab, or 6% of that value. In six other cases, ωB97M-V's values on a cluster lay a mean 0.07 eV (6%) from its values on the whole slab in our DFT code, mostly binding more, and 0.19 eV (25%) for one adsorption.", "zero_point_terms": "They are harmonic, from the vibrations of 19 atoms at and around the reacting bonds, with all the others held. Each is for r²SCAN+rVV10's own states, and needn't suit a method whose value is between others. DFT's are from central differences of 0.03 Å, which soften the turning of an X–H, so that a free H₂'s or HF's reads up to about 200i cm⁻¹. "}, "known_errors": ["This sort of step missed our check against measurements. Against 3 measured activation energies of hydrides' and HCl's sticking on Si(001) and Ge(001), with zero-point terms added and the lowest of our mechanisms for each, r²SCAN+rVV10 was off by 0.33 eV on average (98% of their mean size), and too low in each. On the same structures the error was 0.26 eV (77%) in HSE06-D3(BJ), 0.21 eV (62%) in rev-vdW-DF2, 0.19 eV (57%) in RPBE. An apparent activation energy of sticking is only a rough measure of the saddle's energy from the gas. These checks, and any counts of repeated searches, are from calculations in our DFT code, another code. On our DFT code's structures for 81 cases, VASP's barriers and energies differed from that code's by a mean 0.016 eV in r²SCAN+rVV10 (1.4% of their mean size), by 0.009 eV or less in HSE06-D3(BJ) and RPBE (under 1%), and by 0.031 eV in rev-vdW-DF2 (3%). In the 38 quickest of 64 cases that were repeated whole, r²SCAN+rVV10's values differed by a median 0.013 eV (1%). But three of those searches ended with another path or site, and had values up to fourfold, or 1.5 eV, apart.", "In 94 random steps of this kind, a second search with two to four times the tries found a path more than 0.1 eV lower, or one with no barrier, in 6, where barriers averaged 1.0 eV. Six slower ones hadn't ended, and neither search can find a mechanism that wasn't among its routes.", "In our DFT code, a finer k-mesh moved barriers and reaction energies by under 0.01 eV on average (under 1%), and by 0.17 eV at most.", "Energies are electronic ones, extrapolated to no smearing, with no zero-point, thermal or entropy terms and no spin–orbit coupling. They hold for this slab and coverage, and the slab's size wasn't varied for this case."], "reacting_bonds": {"site_and_mechanism": "SiH₂CH₃ goes to the C atom and H to the Si atom", "bonds_to_form": ["Si111–C8", "H116–Si9"], "bonds_to_break": ["Si111–H116"]}, "outcome": "One saddle was found on the path.", "values": [{"quantity": "barrier", "definition": "The energy of the saddle less that of the adsorbed complex. The path itself starts 0.04 eV above the latter, and no barrier between those two was calculated.", "eV": {"r²SCAN+rVV10": 0.26, "HSE06-D3(BJ)": 0.2, "rev-vdW-DF2": 0.26, "RPBE": 0.26, "ωB97M-V on a cluster": 0.23}, "agreement": "The slab's 3 methods with dispersion span 0.06 eV, or 23% of r²SCAN+rVV10's value.", "zero_point_term_to_add_eV": {"r²SCAN+rVV10": 0.02}}, {"quantity": "saddle's energy from the gas", "definition": "The energy of the saddle less that of the reactants apart. It's negative where the saddle lies below the gas's level.", "eV": {"r²SCAN+rVV10": -0.34, "HSE06-D3(BJ)": -0.53, "rev-vdW-DF2": -0.31, "RPBE": 0.37, "ωB97M-V on a cluster": -0.4}, "agreement": "The slab's 3 methods with dispersion agree on the sign, and span 0.22 eV, or 65% of r²SCAN+rVV10's value. RPBE, without dispersion, has the opposite sign to r²SCAN+rVV10.", "zero_point_term_to_add_eV": {"r²SCAN+rVV10": 0.05}}, {"quantity": "reverse barrier", "definition": "The energy of the saddle less that of the path's end.", "eV": {"r²SCAN+rVV10": 2.39, "HSE06-D3(BJ)": 2.45, "rev-vdW-DF2": 2.28, "RPBE": 2.02, "ωB97M-V on a cluster": 2.53}, "agreement": "The slab's 3 methods with dispersion span 0.17 eV, or 7% of r²SCAN+rVV10's value.", "zero_point_term_to_add_eV": {"r²SCAN+rVV10": -0.09}}, {"quantity": "largest rise", "definition": "Each method's own largest rise from one state to a later one, between the reactants and the products, among the states that it calculated. In r²SCAN+rVV10 it's from the adsorbed complex to the saddle.", "eV": {"r²SCAN+rVV10": 0.26, "HSE06-D3(BJ)": 0.2, "rev-vdW-DF2": 0.26, "RPBE": 0.37, "ωB97M-V on a cluster": 0.23}, "agreement": "The slab's 3 methods with dispersion span 0.06 eV, or 23% of r²SCAN+rVV10's value.", "zero_point_term_to_add_eV": {"r²SCAN+rVV10": 0.02}}, {"quantity": "adsorption energy", "definition": "The energy of the adsorbed complex less that of the reactants apart. It's negative where the gas binds, before it reacts. Only places near the reacting sites were searched.", "eV": {"r²SCAN+rVV10": -0.6, "HSE06-D3(BJ)": -0.73, "rev-vdW-DF2": -0.57, "RPBE": 0.1, "ωB97M-V on a cluster": -0.63}, "agreement": "The slab's 3 methods with dispersion agree on the sign, and span 0.16 eV, or 27% of r²SCAN+rVV10's value. RPBE, without dispersion, has the opposite sign to r²SCAN+rVV10.", "zero_point_term_to_add_eV": {"r²SCAN+rVV10": 0.03}}, {"quantity": "reaction energy", "definition": "The energy of the path's end less that of the reactants apart. It's negative where the step releases energy. The product is the minimum in which this path ends, and may not be the lowest.", "eV": {"r²SCAN+rVV10": -2.73, "HSE06-D3(BJ)": -2.98, "rev-vdW-DF2": -2.59, "RPBE": -1.65, "ωB97M-V on a cluster": -2.93}, "agreement": "The slab's 3 methods with dispersion agree on the sign, and span 0.39 eV, or 14% of r²SCAN+rVV10's value. RPBE, without dispersion, has the same sign as r²SCAN+rVV10.", "zero_point_term_to_add_eV": {"r²SCAN+rVV10": 0.14}}, {"quantity": "reaction energy to the lowest product found", "definition": "The same equation's energy, to the lowest product of a separate search over sites and conformers, which a learned potential proposed and DFT relaxed. No path to that product was calculated. This case's series take this value. Its route or site, before it relaxed: SiH₂CH₃ goes to the Si atom and H to the C atom. In it C8 is bonded to H116, Si6, Si26 and Si9; Si9 is bonded to C8, C11, C23 and Si111; Si111 is bonded to H117, H118, C112 and Si9; H116 is bonded to C8.", "eV": {"r²SCAN+rVV10": -2.93, "HSE06-D3(BJ)": -3.18, "rev-vdW-DF2": -2.82, "RPBE": -2.04}, "agreement": "The slab's 3 methods with dispersion agree on the sign, and span 0.36 eV, or 12% of r²SCAN+rVV10's value. RPBE, without dispersion, has the same sign as r²SCAN+rVV10."}], "rate_constants": {"about": "log₁₀ of rates in s⁻¹ over one saddle at one site, by harmonic transition-state theory. Each takes its method's energies, and r²SCAN+rVV10's quantum vibrations of the atoms that the zero-point terms cover, with those under 50 cm⁻¹ raised to that. The spread is that of the methods with dispersion. It isn't the whole error, since tunnelling, other paths, anharmonic motion and the other atoms' entropy are left out. None is given where a barrier is too low for the theory, or from a molecule that the method binds by under 3kT. They haven't been checked against measurements, and aren't rates of growth or etching.", "tables": [{"of": "From the gas over the saddle. It's for a free site and an ideal gas at 1 Torr, and holds while adsorbed molecules mostly desorb again. None is given where they would mostly fill the site.", "rates": [{"celsius": 1100, "log10_per_second": {"r²SCAN+rVV10": 2.5, "HSE06-D3(BJ)": 3.2, "rev-vdW-DF2": 2.4, "RPBE": -0.1, "ωB97M-V on a cluster": 2.7}, "spread_in_decades": 0.8}, {"celsius": 1350, "log10_per_second": {"r²SCAN+rVV10": 2.5, "HSE06-D3(BJ)": 3.1, "rev-vdW-DF2": 2.4, "RPBE": 0.3, "ωB97M-V on a cluster": 2.6}, "spread_in_decades": 0.7}, {"celsius": 1600, "log10_per_second": {"r²SCAN+rVV10": 2.4, "HSE06-D3(BJ)": 3.0, "rev-vdW-DF2": 2.4, "RPBE": 0.5, "ωB97M-V on a cluster": 2.6}, "spread_in_decades": 0.6}]}, {"of": "From the adsorbed complex over the saddle. The molecule can desorb instead, so this doesn't rank gases by how readily they react.", "rates": [{"celsius": 1100, "log10_per_second": {"r²SCAN+rVV10": 10.5, "HSE06-D3(BJ)": 10.7, "rev-vdW-DF2": 10.5, "RPBE": null, "ωB97M-V on a cluster": 10.6}, "spread_in_decades": 0.2}, {"celsius": 1350, "log10_per_second": {"r²SCAN+rVV10": 10.7, "HSE06-D3(BJ)": 10.9, "rev-vdW-DF2": 10.7, "RPBE": null, "ωB97M-V on a cluster": 10.7}, "spread_in_decades": 0.2}, {"celsius": 1600, "log10_per_second": {"r²SCAN+rVV10": 10.8, "HSE06-D3(BJ)": 10.9, "rev-vdW-DF2": 10.8, "RPBE": null, "ωB97M-V on a cluster": 10.8}, "spread_in_decades": 0.1}]}, {"of": "Backwards from the path's end over the saddle.", "rates": [{"celsius": 1100, "log10_per_second": {"r²SCAN+rVV10": 5.5, "HSE06-D3(BJ)": 5.3, "rev-vdW-DF2": 5.9, "RPBE": 6.8, "ωB97M-V on a cluster": 4.9}, "spread_in_decades": 1.0}, {"celsius": 1350, "log10_per_second": {"r²SCAN+rVV10": 6.8, "HSE06-D3(BJ)": 6.6, "rev-vdW-DF2": 7.1, "RPBE": 8.0, "ωB97M-V on a cluster": 6.4}, "spread_in_decades": 0.7}, {"celsius": 1600, "log10_per_second": {"r²SCAN+rVV10": 7.8, "HSE06-D3(BJ)": 7.6, "rev-vdW-DF2": 8.1, "RPBE": 8.8, "ωB97M-V on a cluster": 7.4}, "spread_in_decades": 0.7}]}]}, "notes": ["HSE06-D3(BJ)'s exact exchange is on VASP's coarser grid (PRECFOCK = Fast). "], "states": {"about": "All of these are r²SCAN+rVV10's, unless a key names another method. An atom's number is its place in the cell, and a bonded neighbour is any atom within about 1.3 times the sum of the covalent radii, which at a saddle can be a mere contact. Energies count from the surface before the step, with any arriving gas far away. An imaginary wavenumber is from DFT's curvature along a direction that the optimiser's model gave, so its size is roughly a lower limit. Stiff vibrations are the harmonic ones above 1300 cm⁻¹, of the atoms around the reacting bonds alone. A slab's gap and edges are those of the whole thin slab at its k-points, surface states and underside included, so they aren't the material's own. Those points omit Γ, so they can overstate even the slab's gap, and serve only to compare states. Where a molecule has no bound empty level, its LUMO is a state of its box. The dipole is the whole cell's, and is positive where its positive end is on top. Bader's charges are from VASP's smooth valence density, in basins that critic2 found, and in tests lay up to 0.23 e from those of our DFT code (about 6% of Si's, and 10% of H's). ", "in_order": [{"state": "the surface before the step", "is": "a minimum", "stiff_vibrations_per_cm": [2136, 2199, 3039], "bonded_neighbours_Å": {"C8": "Si9 1.73, Si6 1.82, Si26 1.84", "Si9": "C8 1.73, C11 1.83, C23 1.83"}, "bader_charges_e": {"C8": -2.62, "Si9": 2.57}, "gap_eV": {"r²SCAN+rVV10": 2.01, "HSE06-D3(BJ)": 2.69}, "band_edges_from_the_vacuum_eV": {"r²SCAN+rVV10": {"highest_filled": -5.05, "lowest_empty": -3.04}, "HSE06-D3(BJ)": {"highest_filled": -5.43, "lowest_empty": -2.74}}, "dipole_e_Å": -0.06}, {"state": "the arriving gas", "is": "a molecule of SiCH₆", "lengths_Å": {"Si111–H116": 1.48}, "stiff_vibrations_per_cm": [1450, 1452, 2215, 2216, 2217, 3029, 3113, 3115], "bonded_neighbours_Å": {"Si111": "H118 1.48, H117 1.48, H116 1.48, C112 1.87", "H116": "Si111 1.48"}, "bader_charges_e": {"Si111": 2.65, "H116": -0.66}, "homo_lumo_gap_eV": {"r²SCAN+rVV10": 8.02, "HSE06-D3(BJ)": 8.32}}, {"state": "the adsorbed complex", "is": "a minimum off the path, the lowest that was found with the gas whole, which may lie at another site", "energy_eV": -0.6, "lengths_Å": {"Si111–H116": 1.48, "H118–Si9": 1.86, "Si111–Si9": 3.21}, "bonded_neighbours_Å": {"Si9": "C8 1.74, C11 1.84, C23 1.84, H118 1.86", "Si111": "H116 1.48, H117 1.48, H118 1.54, C112 1.85", "H116": "Si111 1.48", "H118": "Si111 1.54, Si9 1.86"}, "bader_charges_e": {"Si9": 2.64, "Si111": 2.64, "H116": -0.64, "H118": -0.7, "sum over the atoms from the gas": 0.02}, "gap_eV": {"r²SCAN+rVV10": 2.21, "HSE06-D3(BJ)": 2.85}, "dipole_e_Å": 0.33, "other_bonds_since_the_reactants": "Si9–H118 formed"}, {"state": "the path's start", "is": "a minimum", "energy_eV": -0.55, "lengths_Å": {"Si111–C8": 3.67, "H116–Si9": 1.84, "Si111–H116": 1.53}}, {"state": "the saddle", "is": "a saddle", "energy_eV": -0.34, "lengths_Å": {"Si111–C8": 2.77, "H116–Si9": 1.68, "Si111–H116": 1.63}, "angles_deg": {"H116–Si111–C8": 67, "Si111–H116–Si9": 112}, "bonded_neighbours_Å": {"C8": "Si9 1.76, Si6 1.82, Si26 1.83", "Si9": "H116 1.68, C8 1.76, C23 1.85, C11 1.85, Si111 2.74", "Si111": "H118 1.47, H117 1.47, H116 1.63, C112 1.87, Si9 2.74", "H116": "Si111 1.63, Si9 1.68"}, "bader_charges_e": {"C8": -2.65, "Si9": 2.72, "Si111": 2.62, "H116": -0.76, "sum over the atoms from the gas": -0.06}, "gap_eV": {"r²SCAN+rVV10": 2.54, "HSE06-D3(BJ)": 3.17}, "dipole_e_Å": 0.26}, {"state": "the path's end", "is": "a minimum", "energy_eV": -2.73, "lengths_Å": {"Si111–C8": 1.92, "H116–Si9": 1.48, "Si111–H116": 3.2}, "bonded_neighbours_Å": {"C8": "Si9 1.89, Si6 1.89, Si26 1.92, Si111 1.92", "Si9": "H116 1.48, C23 1.87, C11 1.87, C8 1.89", "Si111": "H117 1.47, H118 1.49, C112 1.87, C8 1.92", "H116": "Si9 1.48"}, "bader_charges_e": {"C8": -2.73, "Si9": 2.73, "Si111": 2.67, "H116": -0.66, "sum over the atoms from the gas": 0.02}, "gap_eV": {"r²SCAN+rVV10": 3.94, "HSE06-D3(BJ)": 4.53}, "dipole_e_Å": 0.0}]}, "structures": {"about": "Positions in Å of the reacting groups and the atoms that hold them, with the vacuum along +z. The slab is periodic in its plane, so two bonded atoms may be printed a cell apart. The minima and saddles are r²SCAN+rVV10's.", "the path's start": "Si6 6.23 2.58 13.33; C8 6.21 4.40 13.33; Si9 4.62 5.09 13.14; C11 4.46 6.92 13.30; C23 3.53 4.40 11.82; Si26 7.10 5.03 11.86; Si111 3.81 4.54 16.11; C112 2.12 4.31 16.83; H113 1.45 5.14 16.58; H114 1.66 3.38 16.47; H115 2.19 4.25 17.92; H116 3.64 4.52 14.59; H117 4.42 5.86 16.42; H118 4.74 3.43 16.41", "the saddle": "Si6 6.22 2.58 13.31; C8 6.21 4.40 13.33; Si9 4.59 5.07 13.17; C11 4.46 6.91 13.31; C23 3.53 4.40 11.82; Si26 7.11 5.03 11.86; Si111 5.03 4.56 15.83; C112 3.71 3.97 17.02; H113 2.80 4.57 16.96; H114 3.45 2.93 16.82; H115 4.10 4.02 18.04; H116 3.95 4.48 14.61; H117 5.27 6.00 15.97; H118 6.22 3.71 16.04", "the path's end": "Si6 6.21 2.52 13.34; C8 6.20 4.40 13.45; Si9 4.43 5.05 13.32; C11 4.44 6.92 13.30; C23 3.57 4.41 11.79; Si26 7.11 5.04 11.88; Si111 6.75 4.67 15.27; C112 5.37 5.09 16.46; H113 4.85 6.02 16.22; H114 4.63 4.29 16.54; H115 5.84 5.22 17.44; H116 3.65 4.57 14.49; H117 7.80 5.67 15.50; H118 7.31 3.37 15.75"}, "run_times": ["relaxations with the learned potential PET-MAD and D3(BJ) (110 atoms): 46 s on 8 vCPUs (AMD EPYC).", "search for the step's paths with the learned potential PET-MAD and D3(BJ) (118 atoms): 1,060 s on 16 vCPUs (AMD EPYC).", "search for the lowest product with the learned potential PET-MAD and D3(BJ) (118 atoms): 292 s on 16 vCPUs (Intel Xeon).", "single points of a molecule or a capped cluster in HSE06-D3(BJ), ωB97M-V, r²SCAN+rVV10, in a triple-zeta basis, in PySCF, 4 runs (37 to 45 atoms): 485 to 817 s each on 16 vCPUs (AMD EPYC, Intel Xeon).", "single points of a molecule or a capped cluster in HSE06-D3(BJ), ωB97M-V, r²SCAN+rVV10, in a triple-zeta basis, in PySCF (8 atoms): 35 s on 8 vCPUs (Intel Xeon)."]}